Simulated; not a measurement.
{"formula": "TaMn4Al", "space_group": "F-43m", "property": "relaxed structure and formation energy", "method": {"name": "r²SCAN", "program": "dft", "known_error": "On magnetic metals in our tests, it missed measured formation enthalpies by 0.08 eV per atom and volumes by 2% on average. Its competing phases and elements may have used any of our builds. Put on one zero, their energies agreed within 0.13 meV per atom in nine of ten, but about one magnetic run in fifty ended in another state."}, "notes": ["A learned potential took the relaxation's first steps, and DFT finished it. No distortion of lower symmetry was looked for, except any that an order of spins or orbitals brings, so the crystal may be unstable against one.", "The values with spin–orbit coupling rest on a further run, with no atom moved and the spins started along c. All the others leave it out.", "The hull is built from a list of measured and predicted phases of these elements, in the same method. Most of those were relaxed by a learned potential and then loosely by DFT, which in a few left the potential's cell as it was.", "In our tests the cohesive energies of 22 transition metals missed by 0.4 eV per atom on average, and a compound carries its elements' errors in proportion.", "The states at the Fermi level are averaged over about 0.1 eV.", "The formation energy is relative to bcc Ta, antiferromagnetic δ-Mn (lower in r²SCAN than its usual form) and fcc Al.", "Our list of phases has no other structure of this formula, so none was compared.", "r²SCAN can give a metal moments that are too large, or that the real one lacks, and can choose the wrong order."], "caution": "Some of these results are doubtful; see the notes after them.", "values": {"formation_energy_eV_per_atom": -0.082, "energy_above_hull_meV_per_atom": 87, "cohesive_energy_eV_per_atom": 4.16, "band_gap_eV": 0.0, "states_at_fermi_level_per_eV_per_atom": 0.75, "unenhanced_sommerfeld_coefficient_mJ_per_K2_per_mol_of_atoms": 1.77, "density_g_per_cm3": 8.93, "volume_Å3_per_atom": 13.26, "magnetic_order": "antiferromagnetic", "kind_of_order_is_decided_in_this_method": true, "net_moment_μB_per_formula_unit": 0.0, "formation_energy_with_spin_orbit_eV_per_atom": -0.083, "band_gap_with_spin_orbit_eV": 0.0, "states_at_fermi_level_with_spin_orbit_per_eV_per_atom": 0.75, "dimensions_of_bonding": 3, "is_polar": false, "nearest_neighbours_Å": {"Mn–Mn": 2.39, "Mn–Al": 2.83, "Ta–Mn": 2.83}, "neighbours": {"Ta": "12 Mn at 2.83 Å and 4 Al at 2.96 Å", "Mn": "6 Mn (3 at 2.39 and 3 at 2.44 Å), 3 Al at 2.83 Å and 3 Ta at 2.83 Å [icosahedron]", "Al": "12 Mn at 2.83 Å and 4 Ta at 2.96 Å"}, "lowest_mixture_of_other_formulas": [{"formula": "Ta2Mn3Al", "space_group": "P6_3/mmc", "share_of_atoms": 0.5, "formation_energy_eV_per_atom": -0.214, "structure_is_by_analogy": true}, {"formula": "Mn3Al", "space_group": "I4/mmm", "share_of_atoms": 0.333, "formation_energy_eV_per_atom": -0.186, "structure_is_from": "our own calculations"}, {"formula": "Mn", "share_of_atoms": 0.167}], "energy_above_that_mixture_meV_per_atom": 87}, "structure": {"cell": {"a": 6.827}, "sites": [["Ta", "4a", 0, 0, 0], ["Mn", "16e", 0.6237, 0.6237, 0.6237], ["Al", "4c", 0.25, 0.25, 0.25]], "relaxed_in": "r²SCAN", "before_relaxation": {"source": "a calculated one from the Alexandria database", "space_group": "F-43m", "cell": {"a": 6.731}, "sites": [["Ta", "4a", 0, 0, 0], ["Mn", "16e", 0.6241, 0.6241, 0.6241], ["Al", "4c", 0.25, 0.25, 0.25]]}}, "notes_on_the_results": {"notes": ["In its magnetic order, a distortion strains the crystal by up to 0.8% and shifts atoms by up to 0.03 Å, which is averaged out in the structure that is given."]}, "run_times": {"relaxation_and_ground_state": ["The learned potential PET-OMat, first guess at the structure, which DFT may not use (6 atoms): 9 s on 4 vCPUs (AMD EPYC).", "r²SCAN single point, 4 runs (6 atoms, spin-polarised): from 13 s (5×5×5 k-mesh) to 53 s (432 k-points, light settings) on 4 vCPUs (AMD EPYC), summing to 2.2 min.", "r²SCAN relaxation, 2 runs (6 atoms, 8×8×8 k-mesh, spin-polarised): 15 s (4 steps) and 17 s (5 steps) on 4 vCPUs (AMD EPYC).", "r²SCAN relaxation, 3 runs (spin-polarised): from 10 s (6 atoms, 8×8×8 k-mesh, 6 steps) to 25 s (12 atoms, 256 k-points, 8 steps) on 16 vCPUs (AMD EPYC), summing to 58 s.", "r²SCAN single point, 23 runs: from 5 s (6 atoms, 432 k-points, light settings) to 21 s (12 atoms, 216 k-points, spin-polarised, light settings) on 4 vCPUs (AMD EPYC), summing to 5.0 min.", "r²SCAN single point, 4 runs (12 atoms, spin-polarised): from 9 s (216 k-points, light settings) to 20 s (500 k-points) on 16 vCPUs (AMD EPYC), summing to 58 s.", "r²SCAN single point with band energies (12 atoms, 500 k-points, bands at 149 k-points, spin-polarised): 29 s on 16 vCPUs (AMD EPYC).", "r²SCAN single point with density of states (12 atoms, 108 k-points, 864-point k-mesh for the density of states, spin-polarised): 20 s on 16 vCPUs (AMD EPYC).", "r²SCAN+SOC single point with density of states (12 atoms, 108 k-points, 864-point k-mesh for the density of states): 34 s on 16 vCPUs (AMD EPYC).", "Together these used 85 vCPU-minutes."]}}